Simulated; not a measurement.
{"formula": "GeSi", "space_group": "F-43m", "property": "a dopant's or impurity's charge states, levels and formation energy", "of": {"defect": "interstitial H"}, "series": ["Guests between the atoms in GeSi (F-43m)", "H between the atoms in different crystals"], "results": {"r²SCAN": {"method": {"name": "r²SCAN supercell at one k-point, searched from several starting structures in PBEsol, corrected for its size, and set against HSE06's band edges, with the energies of the states that are stable or nearly so from a larger supercell of 128 atoms at four k-points", "program": "VASP 6.6.1 for the supercells and the alignment of the band edges, and our DFT code for the host's permittivities, gap in HSE06 and competing phases, with our own scripts for the search, the relaxations and the size correction", "known_error": "As it's run here, 10 levels of interstitial hydrogen were 0.07 eV from measured ones on average, or 25% of their mean depth, and mostly too deep. The tests of the method as it's run here weren't blind: the calculation, and our rules for which values count, were refined after results on those cases had been seen, though nothing was fitted to them. With earlier builds and no larger supercell, a blind test passed our mark on hydrogen in eight semiconductors, whose depths were 0.07 eV from measured ones on average (17% of the mean depth). Formation energies were checked only for 8 interstitial 3d metals in Si, and were 0.43 eV (16%) from measured ones on average, and mostly too low.", "formation_energies": "They are VASP's, all raised by 0.01 eV, which is our DFT code's difference from it on single points at a charge of −1, each with its own elements. That is because VASP's PAW files here are lighter."}, "values": {"host_band_gap_in_HSE06_eV": 1.09, "stable_charges": [1, -1], "transition_levels": [{"charges": "+1/-1", "above_valence_band_eV": 0.49, "below_conduction_band_eV": 0.6}], "formation_energy_with_fermi_level_at_valence_band_top_eV": {"+1": 1.74, "0": 2.54, "-1": 2.72}, "formation_energy_with_fermi_level_in_mid_gap_eV": 2.18, "growth_for_these_energies": {"favours_the_defect": "most", "chemical_potentials_from_elements_at_0_K_eV": {"H": -0.71}, "in_equilibrium_with": ["H₂ gas at 1000 K and 1 bar"]}}, "bader_charges": {"method": "Bader's partition of r²SCAN's density in our DFT code, on VASP's structures and spins, in units of e. They are usually much smaller than formal charges.", "by_the_cell's_charge": {"+1": {"guest": -0.64, "nearest_neighbours": [{"element": "Ge", "count": 1, "mean_charge": -0.21, "in_the_perfect_crystal": -0.35}, {"element": "Si", "count": 1, "mean_charge": 0.69, "in_the_perfect_crystal": 0.35}]}, "−1": {"guest": -0.66, "nearest_neighbours": [{"element": "Si", "count": 1, "mean_charge": 0.94, "in_the_perfect_crystal": 0.35}]}}}, "second_code": {"method": "Our DFT code repeated the stable states in r²SCAN as single points on VASP's structures and spins, with its own PAW files and its own energies of the elements. It then searched each for a lower electronic state, with the spin free and the atoms held. The structures, the band edges, any change in a larger supercell and any hydrogen-like estimate are taken from the first calculation, so those aren't checked.", "levels_above_valence_band": {"(+1/−1)": {"VASP_eV": 0.49, "dft_eV": 0.5, "difference_as_percent_of_the_gap": 0.9}}, "formation_energy_from_the_elements_in_mid_gap": {"VASP_eV": 1.46, "dft_eV": 1.47, "difference_as_percent": 0.4}, "search_by_charge": {"+1": "It found no state more than 0.05 eV lower.", "−1": "It found no state more than 0.05 eV lower."}}}, "HSE06": {"method": {"name": "HSE06 supercell at one k-point, with the atoms relaxed from where r²SCAN left them after a search in PBEsol, and corrected for its size, with r²SCAN's changes of energy in a larger supercell of 128 atoms at four k-points", "program": "Our DFT code, after the semilocal runs in VASP 6.6.1, with our own scripts for the search, the relaxations and the size correction", "known_error": "As it's run here, 10 levels of interstitial hydrogen were 0.06 eV from measured ones on average, or 23% of their mean depth. The tests of the method as it's run here weren't blind: the calculation, and our rules for which values count, were refined after results on those cases had been seen, though nothing was fitted to them. With an earlier build of VASP, no larger supercell and the atoms held, a blind test passed our mark on hydrogen in eight semiconductors, whose depths were 0.09 eV from measured ones on average (20% of the mean depth)."}, "values": {"host_band_gap_eV": 1.09, "stable_charges": [1, -1], "transition_levels": [{"charges": "+1/-1", "above_valence_band_eV": 0.5, "below_conduction_band_eV": 0.6}]}}, "DD-RSH-CAM": {"method": {"name": "DD-RSH-CAM supercell at one k-point, with the atoms relaxed from where r²SCAN left them after a search in PBEsol, and corrected for its size, with r²SCAN's changes of energy in a larger supercell of 128 atoms at four k-points", "program": "Our DFT code, after the semilocal runs in VASP 6.6.1, with our own scripts for the search, the relaxations and the size correction", "known_error": "As it's run here, 10 levels of interstitial hydrogen were 0.18 eV from measured ones on average, or 67% of their mean depth, and mostly too deep. We count that as a miss. The tests of the method as it's run here weren't blind: the calculation, and our rules for which values count, were refined after results on those cases had been seen, though nothing was fitted to them. With an earlier build of VASP, no larger supercell and the atoms held, a blind test passed our mark on hydrogen in eight semiconductors, whose depths were 0.13 eV from measured ones on average (29% of the mean depth)."}, "values": {"host_band_gap_eV": 1.01, "stable_charges": [1, -1], "transition_levels": [{"charges": "+1/-1", "above_valence_band_eV": 0.44, "below_conduction_band_eV": 0.57}]}}}, "formation_energy_from_the_elements_in_mid_gap": {"about": "The guest comes from its element at 0 K, and any atom that it replaces returns to its own, so no compound limits their chemical potentials. The Fermi level is in the middle of HSE06's gap, and each method has its own lowest charge there. The elements have r²SCAN's structures and magnetic orders in each method, but for weak moments and moves worth under 0.05 eV, and any change that r²SCAN found in a larger supercell is added in each. Unless it's noted otherwise, the r²SCAN and rev-vdW-DF2 values are VASP's, shifted by our DFT code's difference from it on single points in r²SCAN. The HSE06 value comes from the same code and supercells as its levels, with no dispersion forces. The rev-vdW-DF2 value comes from single points in VASP on r²SCAN's structures and spins, at each charge within 0.5 eV of the lowest in r²SCAN. HSE06's and rev-vdW-DF2's formation energies haven't been checked against measurements.", "r²SCAN": {"program": "VASP, shifted towards our DFT code", "charge": -1, "energy_eV": 1.47}, "HSE06": {"program": "our DFT code", "charge": -1, "energy_eV": 1.49, "by_charge_with_fermi_level_at_valence_band_top_eV": {"+1": 1.05, "−1": 2.04}}, "rev-vdW-DF2": {"program": "VASP, shifted towards our DFT code", "charge": -1, "energy_eV": 1.24}, "agreement": {"on_the_sign": "they agree", "spread_eV": 0.25, "spread_as_percent_of_the_mean_size": 18}}, "explaining_quantities": {"about": "These are for the first supercell, and the charges that came out stable, except those whose energy is only an estimate. Each functional relaxes from the last one's structure, and stops once it's predicted to gain under 8 meV more (16 in r²SCAN, after its first step), so distances may be a few hundredths of an Å off its own minimum, or still the last one's. One k-point can split bonds that should be equal, by as much as 6% for a soft centre in a narrow gap, and so a splitting of that size doesn't show a real distortion. A guest's move off its site may be false too. Orbitals are Kohn–Sham ones at the supercell's one k-point, which misses the band edges, and count from that functional's own valence-band top with no correction for the cell's charge, so they aren't transition levels. The nearest atoms needn't all be bonded.", "host_band_edges_on_r²SCAN's_structure_with_the_mean_potentials_aligned": {"r²SCAN": {"valence_band_top_eV": 0.0, "conduction_band_bottom_eV": 0.78}, "HSE06": {"valence_band_top_eV": -0.21, "conduction_band_bottom_eV": 0.89}}, "host_static_permittivity_in_r²SCAN_principal_values": [13.0, 13.0, 13.0], "r²SCAN": {"moments_and_shares": "within VASP's atomic spheres", "by_charge": {"+1": {"nearest_atoms_Å": {"Si": [1.53, 2.96], "Ge": [1.67, 3.01]}, "largest_move_of_a_host_atom_Å": 0.44, "the_cell's_moment_μB": 0, "highest_filled_orbital": {"eV": -0.28, "percent_on_the_guest": 0}, "lowest_empty_orbital": {"eV": 0.75, "percent_on_the_guest": 2}}, "-1": {"nearest_atoms_Å": {"Si": [2.45, 2.46], "Ge": [2.62]}, "largest_move_of_a_host_atom_Å": 0.49, "the_cell's_moment_μB": 0, "highest_filled_orbital": {"eV": -0.15, "percent_on_the_guest": 0}, "lowest_empty_orbital": {"eV": 1.27, "percent_on_the_guest": 0}}}}, "HSE06": {"moments_and_shares": "Hirshfeld's and Voronoi's, in our DFT code", "by_charge": {"+1": {"nearest_atoms_Å": {"Si": [1.56, 2.96], "Ge": [1.69, 3.0]}, "largest_move_of_a_host_atom_Å": 0.44, "the_cell's_moment_μB": 0, "highest_filled_orbital": {"eV": -0.36, "percent_on_the_guest": 1}, "lowest_empty_orbital": {"eV": 1.17, "percent_on_the_guest": 9}}, "-1": {"nearest_atoms_Å": {"Si": [1.62, 2.44, 2.45], "Ge": [2.65]}, "largest_move_of_a_host_atom_Å": 0.5, "the_cell's_moment_μB": 0, "highest_filled_orbital": {"eV": -0.23, "percent_on_the_guest": 0}, "lowest_empty_orbital": {"percent_on_the_guest": 1}}}}, "DD-RSH-CAM": {"moments_and_shares": "Hirshfeld's and Voronoi's, in our DFT code", "by_charge": {"+1": {"nearest_atoms_Å": {"Si": [1.55, 2.95], "Ge": [1.69, 3.0]}, "largest_move_of_a_host_atom_Å": 0.44, "the_cell's_moment_μB": 0, "highest_filled_orbital": {"eV": -0.33, "percent_on_the_guest": 1}, "lowest_empty_orbital": {"eV": 1.1, "percent_on_the_guest": 8}}, "-1": {"nearest_atoms_Å": {"Si": [1.62, 2.43, 2.44], "Ge": [2.64]}, "largest_move_of_a_host_atom_Å": 0.51, "the_cell's_moment_μB": 0, "highest_filled_orbital": {"eV": -0.21, "percent_on_the_guest": 0}, "lowest_empty_orbital": {"eV": 1.5, "percent_on_the_guest": 1}}}}}, "structure": {"host": {"relaxed_in": "r²SCAN", "relaxed_by": "our DFT code", "cell": {"a": 5.547}, "sites": [["Ge", "4a", 0, 0, 0], ["Si", "4c", 0.25, 0.25, 0.25]], "starting_structure": "a calculated one from the Materials Project"}, "defect_in_r²SCAN": {"supercell_vectors_Å": [[-8.32, 0.0, 8.32], [0.0, 8.32, 8.32], [-8.32, 8.32, 0.0]], "the_16_nearest_atoms_from_the_guest_by_charge_Å": {"+1": [["Si", 0.94, -0.72, -0.98], ["Ge", -0.88, 1.16, 0.82], ["Si", -2.09, -0.49, 2.04], ["Ge", 2.21, -1.95, 0.61], ["Ge", -0.66, -1.94, -2.25], ["Si", 0.81, 2.34, 2.02], ["Ge", 2.16, 0.92, -2.2], ["Si", -2.07, 2.33, -0.86], ["Ge", -0.62, -1.86, 3.35], ["Si", 0.75, -3.27, 1.97], ["Ge", -3.4, -1.86, 0.57], ["Si", -2.02, -3.27, -0.79], ["Si", 3.54, -0.49, 1.97], ["Ge", 2.15, 0.87, 3.37], ["Si", -2.02, -0.49, -3.59], ["Ge", -3.42, 0.88, -2.2]], "-1": [["Si", -0.86, -1.03, -0.86], ["Si", 1.64, 1.43, -1.13], ["Si", -1.14, 1.43, 1.65], ["Ge", 0.31, 0.08, -2.6], ["Ge", -2.6, 0.08, 0.31], ["Si", 1.68, -1.37, 1.69], ["Ge", 0.29, -2.76, 0.3], ["Ge", 0.24, 2.8, 0.25], ["Ge", 3.02, 0.03, 0.26], ["Ge", 0.26, 0.03, 3.02], ["Ge", -2.35, -2.6, -2.34], ["Si", -1.12, 1.45, -3.92], ["Si", -3.93, 1.45, -1.12], ["Si", 1.65, -1.33, -3.95], ["Si", -3.95, -1.33, 1.65], ["Si", -1.13, 4.21, -1.13]]}}}, "notes": {"on all the methods": ["Charges from +1 to −1 were calculated, in a supercell of 54 atoms whose images lie 11.8 Å apart. There, at one mean-value k-point, away from Γ, VASP relaxed 52 defect structures with PBEsol, and then, with r²SCAN, the best at each charge that the defect held. A relaxation stops, often at its first step in the second functional, once it is predicted to gain under 4 meV more in the first or 8 meV in the second (16 after its first step), and that gain is counted. One that runs out of steps may have up to 50 meV left. The size correction (after Kumagai and Oba) uses a static permittivity of 13.0. Of the structures in PBEsol, 36 began from random places, at charges of +1, 0 and −1, and eight of these came to no usable end. Where PBEsol left other forms near the best there, the lowest few were relaxed in r²SCAN too. Last, three in PBEsol began from the best structure of a nearby charge. That stage found no clearly lower state that is counted. Since the first supercell's size can decide between close structures, two more of them, at a charge of +1, were relaxed in r²SCAN in a larger one too. No clearly lower state came of that.", "Only the nearest neighbours are listed, so longer bonds may be left out.", "Every value leaves out spin–orbit coupling, which in r²SCAN narrows the host's gap by 0.06 eV (7%).", "The host was relaxed with its symmetry kept. On a coarser k-mesh that both codes took, VASP's gap with the supercell's PAW files differs from our DFT code's in HSE06 by +0.009 eV (+0.9%), and in DD-RSH-CAM by +0.058 eV (+5.8%). The conduction-band bottom is set by our DFT code's gap, so depths below it from VASP's cells would change by as much against VASP's own.", "DD-RSH-CAM's share of exact exchange comes from the electronic permittivity in r²SCAN, and wasn't made self-consistent. Fitted to the screening in the random-phase approximation on r²SCAN's bands, its inverse range is 1.22 Å⁻¹.", "The search can still miss a lower structure. In 91 settled defects of a random sample, twelve further random starting structures at each charge that they held lowered the least energy at some Fermi level by over 0.1 eV in 11, in r²SCAN's first supercell. The median of those falls was 0.4 eV (17% of the gap), and the largest 1.9 eV. Counting unstable charges too, 27 of 424 states fell by over 0.1 eV. This record's values include no such further random structures.", "To scale any error here, 0.1 eV is 9.1% of this crystal's gap in HSE06. The tests and other runs of ours that the methods' notes cite mostly used earlier builds of the programs."], "on r²SCAN": ["Aligned by the mean electrostatic potential, HSE06's valence-band top lies 0.21 eV below r²SCAN's, and its conduction-band bottom 0.11 eV above r²SCAN's, whose gap is 0.78 eV with the supercell's settings. Unless it is said below, a deep level stays put while those edges move, so its depth changes by that edge's shift.", "With r²SCAN, VASP also relaxed the states that are stable or nearly so in a larger supercell, of 128 atoms whose images lie 15.7 Å apart, and corrected them likewise. That changed their energies by +0.05 eV at +1, +0.10 eV at 0 and +0.04 eV at −1. In that cell they and the perfect crystal were last relaxed with four k-points in place of one, which by itself changed their energies by up to 0.09 eV. The results include those changes, while the structures and the relaxation that follows a capture are the first cell's. Any other charge takes the change of the nearest one that was repeated. Counting from the valence-band top, the first cell alone gave (+1/−1) at 0.50 eV.", "The level (+1/−1) takes more than one electron at once (negative U), and there the charge 0 lies 0.31 eV higher.", "At a charge of +1, it has 1 Si at 1.53 Å and 1 Ge at 1.67 Å. At a charge of −1, it has 1 Si at 1.60 Å.", "At a charge of 0 the defect can capture a hole from the valence-band top, which frees 0.81 eV. The atoms then move, by 1.0 amu^½ Å in mass-weighted distance, and give 0.10 eV to phonons, so the emission peaks at 0.70 eV. By the forces that set off that motion, the phonons' mean energy is 41 meV, and so the Huang–Rhys factor is 2.5. That makes the band 0.15 eV wide at half its height in the cold, and 0.19 eV at 300 K. The two states' parabolas cross 1.2 eV up, which is the classical barrier to capture without light. Any error in HSE06's gap passes into these energies. This capture is at the level (+1/0), 0.81 eV above the valence-band top and 0.29 eV below the conduction-band bottom. That isn't among the levels above, since the state at a charge of 0 misses being stable by 0.31 eV where it comes nearest. In that state, with one unpaired electron and 67% of the atoms' spin on one Ge and one Si, it has 1 Si at 1.56 Å and 1 Ge at 1.70 Å. Stiff modes rule the phonons' mean energy, so the Huang–Rhys factor is a lower bound. In our tests of an earlier version of this method in GaN, emission peaks were 0.15 to 0.9 eV too low, or 4 to 26% of its gap.", "H₂ is taken as no richer than at 1000 K and 1 bar, and all else is at 0 K.", "The chemical potentials rest on energies at 0 K in r²SCAN, by our DFT code, of the elements, the host and any competing phases, each relaxed within its symmetry and searched for lower magnetic states in small cells. Those phases were picked from lists of known and predicted crystals by earlier calculations and learned potentials' estimates, so one may have been missed. Unmeasured cells that seem to be only the host with a little of the guest weren't counted."], "on HSE06": ["Our DFT code then relaxed the perfect cell and three of the defect's structures in HSE06, on the same lattice. The perfect cell's atoms hardly moved. The valence-band top is the perfect cell's highest level, moved by HSE06's step from its k-point to the true top, and the gap of 1.1 eV is HSE06's by our DFT code.", "At each structure's end our DFT code searched for a lower electronic state, with the net spin free. The atoms were held in that search, so it can miss a state that is lower only once they have moved. For the states that count it found none more than 0.03 eV lower.", "With r²SCAN, VASP also relaxed the states that are stable or nearly so in a larger supercell, of 128 atoms whose images lie 15.7 Å apart, and corrected them likewise. That changed their energies by +0.05 eV at +1, +0.10 eV at 0 and +0.04 eV at −1. In that cell they and the perfect crystal were last relaxed with four k-points in place of one, which by itself changed their energies by up to 0.09 eV. HSE06 wasn't run in that cell, and its energies at those charges are given the same changes. Any other charge takes the change of the nearest one that was repeated.", "As the Fermi level rises through the gap, the defect's charge goes from +1 to −1. (+1/−1) lies 0.50 eV above the valence-band top and 0.60 eV below the conduction-band bottom. It takes more than one electron at once (negative U), and there the charge 0 lies 0.37 eV higher.", "Counting from the valence-band top, the study from r²SCAN's energies, in the same gap, has (+1/−1) at 0.49 eV.", "At a charge of +1, it has 1 Si at 1.56 Å and 1 Ge at 1.69 Å. At a charge of −1, it has 1 Si at 1.62 Å.", "The defect's own relaxation in HSE06 gained 0.00 eV at +1, 0.01 eV at 0 and 0.01 eV at −1.", "From H₂ gas at 1000 K and 1 bar, whatever else that would form, H⁺ costs 1.76 eV with the Fermi level at the valence-band top.", "The following capture's numbers are only for information, and aren't settled, since one of its two states isn't counted as stable. At a charge of 0 the defect can capture a hole from the valence-band top, which frees 0.87 eV. The atoms then move, by 1.0 amu^½ Å in mass-weighted distance, and give 0.09 eV to phonons, so the emission peaks at 0.77 eV. They relax too little within the cell for the phonons' energy to be told from noise, but by a classical estimate the band is 0.16 eV wide at half its height at 300 K. As it came, that energy is 40 meV, for a Huang–Rhys factor of 2.3, which is only for information. The two states' parabolas cross 1.6 eV up, which is the classical barrier to capture without light. Any error in HSE06's gap passes into these energies. This capture is at the level (+1/0), 0.87 eV above the valence-band top and 0.22 eV below the conduction-band bottom. That isn't among the levels above, since the state at a charge of 0 misses being stable by 0.37 eV where it comes nearest. In that state, with one unpaired electron and 43% of the atoms' spin on one Ge and one Si, it has 1 Si at 1.58 Å and 1 Ge at 1.72 Å."], "on DD-RSH-CAM": ["Our DFT code then relaxed the perfect cell and three of the defect's structures in DD-RSH-CAM, on the same lattice. The perfect cell's atoms hardly moved. The valence-band top is the perfect cell's highest level, moved by DD-RSH-CAM's step from its k-point to the true top, and the gap of 1.0 eV is DD-RSH-CAM's by our DFT code. DD-RSH-CAM's share of exact exchange falls from 100% at short range to 8% at long range, which is the inverse of the crystal's electronic permittivity, and is half way between at 0.4 Å.", "At each structure's end our DFT code searched for a lower electronic state, with the net spin free. The atoms were held in that search, so it can miss a state that is lower only once they have moved. For the states that count it found none more than 0.03 eV lower.", "With r²SCAN, VASP also relaxed the states that are stable or nearly so in a larger supercell, of 128 atoms whose images lie 15.7 Å apart, and corrected them likewise. That changed their energies by +0.05 eV at +1, +0.10 eV at 0 and +0.04 eV at −1. In that cell they and the perfect crystal were last relaxed with four k-points in place of one, which by itself changed their energies by up to 0.09 eV. DD-RSH-CAM wasn't run in that cell, and its energies at those charges are given the same changes. Any other charge takes the change of the nearest one that was repeated.", "As the Fermi level rises through the gap, the defect's charge goes from +1 to −1. (+1/−1) lies 0.44 eV above the valence-band top and 0.57 eV below the conduction-band bottom. It takes more than one electron at once (negative U), and there the charge 0 lies 0.37 eV higher.", "Counting from the valence-band top, the study from r²SCAN's energies, in HSE06's gap of 1.1 eV, has (+1/−1) at 0.49 eV. That puts (+1/−1) 0.60 eV below HSE06's conduction-band bottom.", "At a charge of +1, it has 1 Si at 1.55 Å and 1 Ge at 1.69 Å. At a charge of −1, it has 1 Si at 1.62 Å.", "The defect's own relaxation in DD-RSH-CAM gained 0.00 eV at +1, 0.01 eV at 0 and 0.01 eV at −1.", "From H₂ gas at 1000 K and 1 bar, whatever else that would form, H⁺ costs 1.80 eV with the Fermi level at the valence-band top.", "The following capture's numbers are only for information, and aren't settled, since one of its two states isn't counted as stable. At a charge of 0 the defect can capture a hole from the valence-band top, which frees 0.81 eV. The atoms then move, by 1.0 amu^½ Å in mass-weighted distance, and give 0.08 eV to phonons, so the emission peaks at 0.73 eV. They relax too little within the cell for the phonons' energy to be told from noise, but by a classical estimate the band is 0.15 eV wide at half its height at 300 K. As it came, that energy is 39 meV, for a Huang–Rhys factor of 2.1, which is only for information. The two states' parabolas cross 1.6 eV up, which is the classical barrier to capture without light. Any error in DD-RSH-CAM's gap passes into these energies. This capture is at the level (+1/0), 0.81 eV above the valence-band top and 0.20 eV below the conduction-band bottom. That isn't among the levels above, since the state at a charge of 0 misses being stable by 0.37 eV where it comes nearest. In that state, with one unpaired electron and 39% of the atoms' spin on one Ge and one Si, it has 1 Si at 1.57 Å and 1 Ge at 1.71 Å."]}, "run_times": ["HSE06 single point, with a search for lower states, in our DFT code (54 atoms): 201 s on 8 vCPUs (AMD EPYC).", "HSE06 relaxation, with a search for lower states, in our DFT code (54 atoms): 202 s on 8 vCPUs (AMD EPYC).", "HSE06 band edges of the host in our DFT code (2 atoms): 6 s on 16 vCPUs (AMD EPYC).", "HSE06 relaxation, with a search for lower states, in our DFT code, 3 runs (55 atoms): 14 to 24 s each on one H200.", "DD-RSH-CAM single point, with a search for lower states, in our DFT code (54 atoms): 271 s on 8 vCPUs (AMD EPYC).", "DD-RSH-CAM relaxation, with a search for lower states, in our DFT code (54 atoms): 125 s on 8 vCPUs (AMD EPYC).", "DD-RSH-CAM band edges of the host in our DFT code (2 atoms): 12 s on 16 vCPUs (AMD EPYC).", "DD-RSH-CAM relaxation, with a search for lower states, in our DFT code (55 atoms): 32 s on one H100.", "DD-RSH-CAM relaxation, with a search for lower states, in our DFT code, 2 runs (55 atoms): 25 to 32 s each on one H200.", "HSE06 single point of a reference in our DFT code (2 atoms): 5 s on 8 vCPUs (AMD EPYC).", "HSE06 single point, with a search for lower states, in our DFT code (55 atoms): 15 s on one H200.", "DD-RSH-CAM single point of a reference in our DFT code (2 atoms): 16 s on 8 vCPUs (Intel Xeon).", "DD-RSH-CAM single point, with a search for lower states, in our DFT code (55 atoms): 14 s on one H200.", "r²SCAN single point, with a search for lower states, in our DFT code, 3 runs (54 to 55 atoms): 80 to 86 s each on 8 vCPUs (Intel Xeon).", "r²SCAN single point of a reference in our DFT code (2 atoms): 4 s on 8 vCPUs (AMD EPYC)."]}